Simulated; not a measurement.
{"formula": "Ca5Bi3F", "space_group": "I4/mcm", "property": "band gap under pressure", "method": {"name": "r²SCAN+rVV10, from cells of slightly less and more volume with the shape and atoms relaxed, at 0 K", "program": "dft", "known_error": "In our tests of r²SCAN on nine mostly stiff crystals without moments, the gap's dE/d ln V was on average 1.0 eV from the measured one and its dE/dP 7 meV per GPa, though a soft crystal's error per GPa can be many times that."}, "notes": ["The remaining notes are on the crystal's structure and ground state.", "Without spin–orbit coupling, the gap in r²SCAN+rVV10 of a compound of Pb, Bi or Po can be far wider than the real one, as it is in PbTe and Bi₂Te₃.", "With spin–orbit coupling a gap in r²SCAN+rVV10 is usually too narrow, so it needn't be nearer the real one than the gap without."], "caution": "Some of these results are doubtful; see the notes after them.", "structure": {"cell": {"a": 8.601, "c": 13.937}, "sites": [["Ca", "4c", 0, 0, 0], ["Ca", "16l", 0.1466, 0.6466, 0.1421], ["Bi", "4a", 0, 0, 0.25], ["Bi", "8h", 0.3429, 0.8429, 0], ["F", "4b", 0, 0.5, 0.25]], "relaxed_in": "r²SCAN+rVV10", "starting_structure": "a guess, made by putting other elements into another crystal's structure, and relaxing or resizing it with learned potentials"}, "values": {"gap_slope_with_pressure_meV_per_GPa": 20.4, "gap_slope_with_log_volume_eV": -0.83, "least_direct_gap_slope_with_log_volume_eV": -0.83, "hydrostatic_bulk_modulus_GPa": 40.7}, "ground_state": {"method": "r²SCAN+rVV10", "program": "dft", "energy_above_hull_meV_per_atom": 0, "band_gap_eV": 0.44, "band_gap_with_spin_orbit_eV": 0.0, "magnetic_order": "none"}, "notes_on_the_results": {"notes": ["With 2% less and more volume (steps of 0.02 in ln V), and the shape and atoms relaxed, the pressure changes by +0.85 and −0.78 GPa, which is a bulk modulus of 40.7 GPa. Each 1% of volume changes a by 0.34% and c by 0.33%.", "The r²SCAN+rVV10 gap changes by +18 meV when squeezed and by −16 meV when stretched, so dE/d ln V is −0.83 eV and dE/dP is 20.4 meV per GPa.", "The gap stays direct, so the least direct gap has nearly the same slope.", "A slope of under 1 eV in the volume is within the method's error, so even its sign is unsure.", "Spin–orbit coupling closes the gap in r²SCAN+rVV10, so these values, which leave it out, may be far off."]}, "run_times": {"this_property": ["r²SCAN+rVV10 relaxation in a fixed cell, 5 runs (18 atoms, 75 k-points): from 8 s (1 step) to 22 s (4 steps) on 16 vCPUs (AMD EPYC), summing to 73 s.", "r²SCAN+rVV10 single point with band energies, 3 runs (18 atoms, 75 k-points): from 13 s to 21 s (both of those: bands at 32 k-points) on 16 vCPUs (AMD EPYC), summing to 49 s.", "Together these used 33 vCPU-minutes."]}}